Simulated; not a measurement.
{"formula": "Gd2Si4CN6", "space_group": "P2_1/c", "property": "Bader charges", "method": {"name": "r²SCAN, with Bader's analysis of the density", "program": "our DFT code", "known_error": "In our tests on over 100 crystals, our DFT code's and VASP's mean charges of an element differed by 0.01 e in the median, and by about 0.3 e at most, in perchlorates, where our DFT code's match a calculation with all the electrons."}, "notes": ["A Bader charge is not an oxidation state: in a salt it's usually smaller, and in an alloy it also counts how the atoms share the space.", "Our own script averages the atoms' charges, and gives any maximum of the density on a bond between two like atoms of a non-metal or metalloid to those atoms.", "The remaining notes are on the crystal's structure and ground state.", "The gap in r²SCAN is typically 20 to 30% too narrow, by our tests.", "r²SCAN can choose the wrong magnetic order, or give one to a crystal that really has none."], "caution": "The crystal's structure or ground state is in some doubt; see the notes after the results.", "structure": {"cell": {"a": 5.953, "b": 9.961, "c": 11.951, "beta": 119.62}, "sites": [["Gd", "4e", 0.1612, 0.0882, 0.4212], ["Gd", "4e", 0.1665, 0.0615, 0.9032], ["Si", "4e", 0.1749, 0.2298, 0.6604], ["Si", "4e", 0.3038, 0.7096, 0.8243], ["Si", "4e", 0.3367, 0.7091, 0.5785], ["Si", "4e", 0.4908, 0.5196, 0.2471], ["C", "4e", 0.4767, 0.7076, 0.2441], ["N", "4e", 0.0019, 0.2064, 0.0043], ["N", "4e", 0.0134, 0.2355, 0.2449], ["N", "4e", 0.1971, 0.0565, 0.6395], ["N", "4e", 0.2742, 0.5387, 0.7862], ["N", "4e", 0.439, 0.542, 0.6036], ["N", "4e", 0.4649, 0.7257, 0.989]], "relaxed_in": "r²SCAN", "starting_structure": "a calculated one from the Materials Project"}, "values": {"mean_charges_e": {"Gd": 2.05, "Si": 3.1, "C": -2.92, "N": -2.26}, "mean_basin_volumes_Å3": {"Gd": 15.3, "Si": 3.5, "C": 17.4, "N": 15.3}}, "ground_state": {"method": "r²SCAN", "program": "our DFT code", "energy_above_hull_meV_per_atom": 0, "magnetic_order": "antiferromagnetic", "kind_of_order_is_decided_in_this_method": false}, "notes_on_the_results": {"notes": ["The remaining notes are on the crystal's structure and ground state.", "The magnetic order is undecided, since the lowest states are too close to rank with confidence."]}, "run_times": {"this_property": ["Our DFT code, r²SCAN single point with Bader charges (52 atoms, 60 k-points, spin-polarised): 2.6 min on 16 vCPUs (AMD EPYC)."]}}